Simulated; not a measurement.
{"formula": "CsSnBr3", "space_group": "Pm-3m", "property": "effective masses", "method": {"name": "r²SCAN+rVV10 without spin–orbit coupling or phonons, as the bare bands' conductivity masses, averaged over each edge's carriers at 300 K", "program": "The DFT code and BoltzTraP2 26.3.1"}, "notes": ["The distance to the next band is the least at one k-point, among the states within 0.1 eV of the edge.", "A density-of-states mass gives the effective density of states at 300 K, and can lie under the conductivity mass where a band isn't parabolic.", "Spin–orbit coupling on its heavy atoms can change the masses markedly.", "The remaining notes are on the crystal's structure and ground state.", "A real form can lie above another if it is made at high pressure or temperature. DFT can also misrank two forms, as r²SCAN puts rutile above anatase, and hcp Co above bcc.", "The ground state's two gaps alone don't show whether spin–orbit coupling has inverted the bands.", "With spin–orbit coupling a gap in r²SCAN+rVV10 is usually too narrow, unless the bands are inverted, so it needn't be nearer the real one than the gap without."], "caution": "Some of these results are doubtful; see the notes after them.", "values": {"electron_mass_mₑ": 0.27, "electron_density_of_states_mass_mₑ": 0.76, "effective_density_of_conduction_states_at_300_K_per_cm3": 1.7e+19, "conduction_bottom_at": "R", "distance_to_the_next_conduction_band_eV": 0.0, "hole_mass_mₑ": 0.054, "hole_density_of_states_mass_mₑ": 0.048, "effective_density_of_valence_states_at_300_K_per_cm3": 2.6e+17, "valence_top_at": "R", "distance_to_the_next_valence_band_eV": "over 3"}, "structure": {"cell": {"a": 5.773}, "sites": [["Cs", "1a", 0, 0, 0], ["Sn", "1b", 0.5, 0.5, 0.5], ["Br", "3c", 0, 0.5, 0.5]], "relaxed_in": "r²SCAN+rVV10", "starting_structure": "a calculated one from the Materials Project"}, "ground_state": {"method": "r²SCAN+rVV10", "program": "dft", "energy_above_hull_meV_per_atom": 6, "magnetic_order": "none"}, "notes_on_the_results": {"notes": ["Three bands meet at the conduction bottom.", "Holes, whose edge lies at R: 0.054 mₑ in all directions. Their density-of-states mass, with all bands and valleys, is 0.048 mₑ. At the edge's own wavevector, the next band lies 3.10 eV lower. Among the states within 0.1 eV of the edge, that vertical distance falls to about 3.00 eV.", "The remaining notes are on the crystal's structure and ground state.", "Another structure of this formula, one from the Materials Project in space group Pnma, lies 6 meV per atom below the crystal.", "In r²SCAN+rVV10, a gap as narrow as this crystal's is often half the real one, or less."], "on_the_method": {"known_error": "Spin–orbit coupling takes much of this crystal's gap, so these masses can be far off, which our tests don't cover."}}, "run_times": {"this_property": ["r²SCAN+rVV10 single point with band energies, 3 runs (5 atoms, 128 k-points): from 9 s (bands at 20 k-points) to 17 s (bands at 133 k-points) on 4 vCPUs (Intel Xeon), summing to 38 s.", "r²SCAN+rVV10 single point with band energies, 3 runs (5 atoms, 128 k-points): from 6 s (bands at 320 k-points) to 14 s (bands at 205 k-points) on 16 vCPUs (Intel Xeon), summing to 30 s.", "BoltzTraP2, band interpolation and Boltzmann transport (5 atoms, 4 bands, 433 irreducible k-points): 15 s on 4 vCPUs (AMD EPYC).", "Together these used 12 vCPU-minutes."]}}